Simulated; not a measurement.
{"formula": "SrPd5Si3", "space_group": "Cmcm", "property": "plasma frequency and Fermi velocity", "method": {"name": "r²SCAN", "program": "The DFT code and BoltzTraP2 26.3.1", "known_error": "In our tests on 28 metals, its plasma frequencies missed the measured ones by 13% in the median and were mostly too high, most of all in the magnets Fe and FeSn, at 1.7 and 2.6 times the measured."}, "notes": ["BoltzTraP2 interpolated the bands from 2134 irreducible k-points. The sums over the Fermi surface are at 300 K, without spin–orbit coupling. The plasma frequency is Drude's, unscreened. All electrons are taken to have one mean free path λ, which isn't calculated. Correlations that make electrons heavier are left out."], "structure": {"cell": {"a": 3.935, "b": 12.506, "c": 12.678}, "sites": [["Sr", "4c", 0, 0.157, 0.25], ["Pd", "4a", 0, 0, 0], ["Pd", "8f", 0, 0.2041, 0.5716], ["Pd", "8f", 0, 0.4463, 0.1447], ["Si", "4c", 0, 0.8877, 0.25], ["Si", "8f", 0, 0.3855, 0.5356]], "relaxed_in": "r²SCAN", "starting_structure": "a calculated one from the Alexandria database"}, "values": {"plasma_frequency_eV": 3.45, "rms_fermi_velocity_1e5_m_per_s": 4.76, "resistivity_times_mean_free_path_1e-16_ohm_m2": 20.7, "lowest_plasma_frequency_eV": 3.03, "highest_plasma_frequency_eV": 3.99, "resistivity_times_mean_free_path_along_best_axis_1e-16_ohm_m2": 16.3, "resistivity_times_mean_free_path_along_worst_axis_1e-16_ohm_m2": 26.3}, "ground_state": {"method": "r²SCAN", "program": "dft", "energy_above_hull_meV_per_atom": 14, "magnetic_order": "none"}, "notes_on_the_results": {"notes": ["The plasma frequency is 3.99 eV along a, 3.27 along c and 3.03 along b, with a root mean square of 3.45. On their own k-mesh, these sums have 0.35 states per eV and atom at the Fermi level.", "The resistivity times λ is 16.3 × 10⁻¹⁶ Ω m² along a, 22.0 along c and 26.3 along b, with a harmonic mean of 20.7."]}, "run_times": {"this_property": ["r²SCAN single point with band energies, 12 runs (18 atoms, 180 k-points): from 17 s (bands at 54 k-points) to 51 s (bands at 711 k-points) on 16 vCPUs (AMD EPYC), summing to 7.2 min.", "BoltzTraP2, band interpolation and Boltzmann transport, 5 runs (18 atoms, 8 bands): from 2 s (54 irreducible k-points) to 32 s (2,134 irreducible k-points) on 4 vCPUs, summing to 47 s.", "Together these used 2.0 vCPU-hours."]}}